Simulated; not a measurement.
{"formula": "YMo2Ge2C", "space_group": "P4/mmm", "property": "Bader charges", "method": {"name": "r²SCAN, with Bader's analysis of the density", "program": "our DFT code", "known_error": "In our tests on over 100 crystals, our DFT code's and VASP's mean charges of an element differed by 0.01 e in the median, and by about 0.3 e at most, in perchlorates, where our DFT code's match a calculation with all the electrons."}, "notes": ["A Bader charge is not an oxidation state: in a salt it's usually smaller, and in an alloy it also counts how the atoms share the space.", "Our own script averages the atoms' charges, and gives any maximum of the density on a bond between two like atoms of a non-metal or metalloid to those atoms.", "Electrons between the atoms, as in an electride, count as an atom's unless the density has a maximum there."], "values": {"mean_charges_e": {"Y": 1.77, "Mo": 0.67, "Ge": -0.78, "C": -1.56}, "mean_basin_volumes_Å3": {"Y": 15.6, "Mo": 15.2, "Ge": 19.9, "C": 11.7}}, "structure": {"cell": {"a": 4.22, "c": 5.473}, "sites": [["Y", "1a", 0, 0, 0], ["Mo", "2e", 0, 0.5, 0.5], ["Ge", "2h", 0.5, 0.5, 0.2186], ["C", "1b", 0, 0, 0.5]], "relaxed_in": "r²SCAN", "starting_structure": "a calculated one from the Alexandria database"}, "ground_state": {"method": "r²SCAN", "program": "our DFT code", "energy_above_hull_meV_per_atom": 79, "magnetic_order": "none"}, "run_times": {"this_property": ["Our DFT code, r²SCAN single point with Bader charges (6 atoms, 864 k-points): 15 s on 4 vCPUs (Intel Xeon)."]}}